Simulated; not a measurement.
{"formula": "C16H16N2OS", "space_group": "P-1", "property": "Bader charges", "method": {"name": "r²SCAN+rVV10, with Bader's analysis of the density", "program": "our DFT code", "known_error": "In our tests on over 100 crystals, our DFT code's and VASP's mean charges of an element differed by 0.01 e in the median, and by about 0.3 e at most, in perchlorates, where our DFT code's match a calculation with all the electrons."}, "notes": ["Sites are numbered by element in the order of the structure's list, and are given only where an element's atoms differ by 0.05 e or more.", "A Bader charge is not an oxidation state: in a salt it's usually smaller, and in an alloy it also counts how the atoms share the space.", "Our own script averages the atoms' charges, and gives any maximum of the density on a bond between two like atoms of a non-metal or metalloid to those atoms.", "The remaining notes are on the crystal's structure and ground state.", "In a crystal of molecules, the gap in r²SCAN+rVV10 was typically 35 to 45% narrower than by G₀W₀ in our tests."], "values": {"mean_charges_e": {"C": 0.13, "H": 0.11, "O": -1.21, "N": -1.32, "S": 0.01}, "charges_of_unlike_sites_e": {"C1": -0.03, "C2": -0.03, "C3": -0.05, "C4": -0.04, "C5": 0.34, "C6": -0.03, "C7": -0.03, "C8": -0.05, "C9": 0.0, "C10": -0.04, "C11": 0.0, "C12": -0.05, "C13": -0.02, "C14": -0.01, "C15": 1.46, "C16": 0.73, "H1": 0.06, "H2": 0.07, "H3": 0.1, "H4": 0.08, "H5": 0.07, "H6": 0.04, "H7": 0.07, "H8": 0.05, "H9": 0.02, "H10": 0.02, "H11": 0.04, "H12": 0.47, "H13": 0.51, "H14": 0.03, "H15": 0.02, "H16": 0.03, "N1": -1.35, "N2": -1.29}, "mean_basin_volumes_Å3": {"C": 10.2, "H": 6.2, "O": 16.5, "N": 13.0, "S": 30.4}}, "structure": {"cell": {"a": 6.268, "b": 9.777, "c": 11.304, "alpha": 78.62, "beta": 91.14, "gamma": 88.59}, "sites": [["C", "2i", 0.014, 0.1074, 0.3255], ["C", "2i", -0.0016, 0.7856, 0.194], ["C", "2i", 0.0098, 0.6211, 0.8038], ["C", "2i", 0.0298, 0.6591, 0.4005], ["C", "2i", 0.1118, 0.6924, 0.2845], ["C", "2i", 0.1593, 0.2917, 0.1782], ["C", "2i", 0.1674, 0.2863, 0.576], ["C", "2i", 0.17, 0.1551, 0.2429], ["C", "2i", 0.1567, 0.8066, 0.6541], ["C", "2i", 0.1676, 0.6686, 0.721], ["C", "2i", 0.1998, 0.1594, 0.7822], ["C", "2i", 0.2832, 0.1974, 0.6673], ["C", "2i", 0.3192, 0.0579, 0.8789], ["C", "2i", 0.3215, 0.8648, 0.5653], ["C", "2i", 0.3485, 0.5734, 0.7052], ["C", "2i", 0.403, 0.6036, 0.1695], ["H", "2i", 0.0213, -0.0001, 0.3741], ["H", "2i", 0.018, 0.5144, 0.8543], ["H", "2i", 0.0623, 0.8137, 0.1048], ["H", "2i", 0.122, 0.5901, 0.4712], ["H", "2i", 0.2325, 0.3149, 0.4866], ["H", "2i", 0.2988, 0.9506, 0.8666], ["H", "2i", 0.2796, 0.3291, 0.1128], ["H", "2i", 0.2994, 0.085, 0.2283], ["H", "2i", 0.3037, 0.9781, 0.5422], ["H", "2i", 0.2623, 0.0641, 0.9684], ["H", "2i", 0.3031, 0.8236, 0.4827], ["H", "2i", 0.3645, 0.5094, 0.8894], ["H", "2i", 0.3761, 0.5662, 0.347], ["H", "2i", 0.439, 0.1563, 0.6494], ["H", "2i", 0.4898, 0.0778, 0.8778], ["H", "2i", 0.4837, 0.8365, 0.5999], ["O", "2i", 0.4302, 0.5721, 0.6074], ["N", "2i", 0.307, 0.6246, 0.2695], ["N", "2i", 0.4199, 0.4868, 0.8109], ["S", "2i", 0.3303, 0.6704, 0.0259]], "relaxed_in": "r²SCAN+rVV10", "starting_structure": "a measured one from the Crystallography Open Database"}, "ground_state": {"method": "r²SCAN+rVV10", "program": "our DFT code", "energy_above_hull_meV_per_atom": 155, "magnetic_order": "none"}, "notes_on_the_results": {"notes": ["The remaining notes are on the crystal's structure and ground state.", "Its volume ends 7% smaller than in the measured structure from which it began. The calculation leaves out thermal and zero-point expansion."]}, "run_times": {"this_property": ["Our DFT code, r²SCAN+rVV10 single point with Bader charges (72 atoms, 60 k-points): 55 s on 16 vCPUs (Intel Xeon)."]}}